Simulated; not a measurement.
{"formula": "Li7H5O", "space_group": "Cmcm", "property": "spin–orbit splittings at the band edges", "method": {"name": "r²SCAN with spin–orbit coupling", "program": "dft", "known_error": "In our tests on 11 semiconductors with no atom heavier than tellurium, r²SCAN's split-off energies were typically 5% under the measured ones (in Carrier and Wei, arXiv:cond-mat/0403409), while its gaps are usually too narrow, and its spin splittings have had only one test against measurement (Sakano et al., arXiv:1205.3005)."}, "notes": ["The bands, and so the gap, were made self-consistent with spin–orbit coupling, with no atom moved.", "The crystal has an inversion, which with time reversal keeps every level twofold, so no band's spins are split.", "Coordinates of k are in the reciprocal axes of the conventional cell.", "The remaining notes are on the crystal's structure and ground state.", "The gap in r²SCAN is typically 20 to 30% too narrow, by our tests."], "structure": {"cell": {"a": 2.82, "b": 9.384, "c": 16.067}, "sites": [["Li", "4c", 0, 0.4302, 0.25], ["Li", "8f", 0, 0.0895, 0.6154], ["Li", "8f", 0, 0.2025, 0.1822], ["Li", "8f", 0, 0.3654, 0.5365], ["O", "4c", 0, 0.8002, 0.25], ["H", "4a", 0, 0, 0], ["H", "8f", 0, 0.2743, 0.074], ["H", "8f", 0, 0.4581, 0.6499]], "relaxed_in": "r²SCAN", "starting_structure": "a calculated one from the Alexandria database"}, "values": {"r²SCAN_gap_without_the_coupling_eV": 4.2, "r²SCAN_gap_with_the_coupling_eV": 4.2, "valence_top_at": "Γ", "conduction_bottom_at": "zone-boundary point k = (0, 1, 0)", "valence_spin_splitting_meV": 0, "valence_spin_splitting_coefficient_α_eV_Å": 0, "conduction_spin_splitting_meV": 0, "conduction_spin_splitting_coefficient_α_eV_Å": 0}, "ground_state": {"method": "r²SCAN", "program": "dft", "energy_above_hull_meV_per_atom": 46, "magnetic_order": "none"}, "notes_on_the_results": {"notes": ["Without the coupling, neither edge is a threefold level that lies clear of the other bands, so no split-off energy is given."]}, "run_times": {"this_property": ["r²SCAN+SOC single point with band energies (26 atoms, 48 k-points, with a search for the band edges over many further k-points): 8 s on 16 vCPUs (Intel Xeon)."]}}